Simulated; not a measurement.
{"formula": "K2Zr(BO3)2", "space_group": "R-3m", "property": "point defect", "of": {"defect": "interstitial H"}, "method": {"name": "r²SCAN supercell at one k-point, searched from several starting structures in PBEsol, corrected for its size, and set against HSE06's band edges", "program": "VASP 6.6.1, with our DFT code for the band edges and the permittivity, and pydefect 0.10.1 for the correction", "known_error": "Hydrogen's levels were 0.07 eV from measured ones on average in eight semiconductors, though in wide gaps it came out deep where a shallow state is also seen; formation energies were 0.5 eV off for Schottky and Frenkel pairs, nearly all in halides, and a like calculation of neutral oxygen vacancies was 0.8 eV off."}, "notes": ["Charges from +1 to −1 were calculated, in a supercell of 66 atoms whose images lie 10.0 Å apart. There, at one mean-value k-point, away from Γ, VASP relaxed nine defect structures with PBEsol, and then, with r²SCAN, the best at each charge that the defect held. A relaxation stops, often at its first step in the second functional, once it is predicted to gain under 4 meV more in the first or 8 meV in the second, and that gain is counted. One that runs out of steps may have up to 50 meV left. The size correction (after Kumagai and Oba) uses a static permittivity of 7.7 to 9.7 by axis.", "Only its likeliest places were calculated, so a lower one may have been missed. Only the nearest neighbours are listed, so longer bonds may be left out. HSE06 often makes so wide a gap too narrow, by a few tenths of an eV or, in the widest, by over 2 eV, so levels may lie further from one edge or both than is given, and one just inside the true gap may be missed. The edges' error also passes into the formation energies of charged states, and of those with a shallow or localised carrier.", "The remaining notes are on the crystal's structure and ground state.", "The gap in r²SCAN is typically 20 to 30% too narrow, by our tests."], "structure": {"cell": {"a": 5.297, "c": 17.456}, "sites": [["K", "6c", 0, 0, 0.21], ["Zr", "3a", 0, 0, 0], ["B", "6c", 0, 0, 0.404], ["O", "18h", 0.15, 0.85, 0.5955]], "relaxed_in": "r²SCAN", "starting_structure": "a measured one from the Crystallography Open Database"}, "values": {"host_band_gap_eV": 5.3, "stable_charges": [1, -1], "transition_levels": [{"charges": "+1/-1", "above_valence_band_eV": 3.26, "below_conduction_band_eV": 2.04}], "formation_energy_with_fermi_level_at_valence_band_top_eV": {"+1": -0.95, "-1": 5.57}, "formation_energy_with_fermi_level_in_mid_gap_eV": 1.7, "growth_for_these_energies": {"favours_the_defect": "most", "chemical_potentials_from_elements_at_0_K_eV": {"H": -0.71}, "in_equilibrium_with": ["H₂ gas at 1000 K and 1 bar"]}}, "ground_state": {"method": "r²SCAN", "program": "our DFT code", "energy_above_hull_meV_per_atom": 0, "magnetic_order": "none"}, "notes_on_the_results": {"notes": ["Aligned by the mean electrostatic potential, HSE06's valence-band top lies 0.81 eV below r²SCAN's, and its conduction-band bottom 0.35 eV above r²SCAN's, whose gap is 4.13 eV with the supercell's settings. Unless it is said below, a deep level stays put while those edges move, so its depth changes by that edge's shift.", "The level (+1/−1) takes more than one electron at once (negative U), and there the charge 0 lies 1.23 eV higher.", "At a charge of +1, it has 1 O at 1.03 Å, and one O atom has moved 0.8 Å towards it. At a charge of −1, it has 1 B at 1.27 Å.", "With the Fermi level at the valence-band top, the formation energy is 3.54 eV at a charge of 0. By these runs that charge is never stable.", "H₂ is taken as no richer than at 1000 K and 1 bar, and all else is at 0 K. Steam and hydrogen's other gaseous compounds are counted only as solids at 0 K, so in a crystal that hydrogen reduces easily the true formation energy is higher. With the Fermi level less than 0.95 eV above the valence-band top its energy is below zero, so it would form until it had pushed the Fermi level back."]}, "run_times": {"this_property": ["Our DFT code, r²SCAN single point (11 atoms, 108 k-points): 6 s on 4 vCPUs (Intel Xeon).", "Our DFT code, HSE06 single point with band energies (11 atoms, 50 k-points, bands at 1 k-point): 9 s on 16 vCPUs (AMD EPYC).", "Our DFT code, r²SCAN single point with band energies (11 atoms, 196 k-points, bands at 4 k-points): 6 s on 4 vCPUs (Intel Xeon).", "Our DFT code, r²SCAN DFPT Γ-point phonons, permittivity and Born charges with their ground state (11 atoms, 108 k-points, further k-points of its own for the field's response): 14 s on 16 vCPUs (Intel Xeon).", "pydefect, finite-size charge corrections, 9 runs: 2 to 4 s each on 4 vCPUs (AMD EPYC), summing to 25 s.", "Its runs, timed or not, include those on the perfect crystal, and any on an element, but not those behind its hull of competing phases."]}}